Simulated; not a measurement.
{"formula": "Ti3CS3", "space_group": "P2_1/m", "property": "electric field gradients and quadrupole couplings", "method": {"name": "r²SCAN", "program": "dft", "known_error": "In our tests on 74 crystals, 83 quadrupole couplings of various elements lay typically 10% from the measured ones, and within 25% four times in five, though small ones can be far off."}, "notes": ["The gradients are for atoms at rest. Vzz is the tensor's principal value of largest size. A coupling is the size of eQVzz/h, for the isotope's tabulated quadrupole moment Q (Stone, IAEA, INDC(NDS)-0833, 2021). A site's number counts its element's sites in the structure's order."], "caution": "Some of these results are doubtful; see the notes after them.", "values": {"sites": {"Ti1": {"Vzz_1e21_V_per_m2": -1.36, "asymmetry": 0.0, "Vzz_axis": "along c (towards a neighbouring C)", "isotope": "49Ti", "quadrupole_coupling_size_MHz": 8.11, "highest_NQR_line_MHz": 1.74}, "Ti2": {"Vzz_1e21_V_per_m2": 2.94, "asymmetry": 0.62, "Vzz_axis": "along c (towards a neighbouring C)", "isotope": "49Ti", "quadrupole_coupling_size_MHz": 17.5, "highest_NQR_line_MHz": 3.6}, "Ti3": {"Vzz_1e21_V_per_m2": -4.14, "asymmetry": 0.1, "Vzz_axis": "along c (towards a neighbouring S)", "isotope": "49Ti", "quadrupole_coupling_size_MHz": 24.7, "highest_NQR_line_MHz": 5.3}, "C": {"Vzz_1e21_V_per_m2": -0.21, "asymmetry": 0.79}, "S1": {"Vzz_1e21_V_per_m2": 4.15, "asymmetry": 0.32, "isotope": "33S", "quadrupole_coupling_size_MHz": 6.97, "highest_NQR_line_MHz": 3.54}, "S2": {"Vzz_1e21_V_per_m2": -4.55, "asymmetry": 0.42, "isotope": "33S", "quadrupole_coupling_size_MHz": 7.64, "highest_NQR_line_MHz": 3.93}, "S3": {"Vzz_1e21_V_per_m2": -1.37, "asymmetry": 0.03, "isotope": "33S", "quadrupole_coupling_size_MHz": 2.29, "highest_NQR_line_MHz": 1.15}}}, "structure": {"cell": {"a": 6.842, "b": 3.29, "c": 9.484, "beta": 90.79}, "sites": [["Ti", "2e", 0.1, 0.25, 0.3895], ["Ti", "2e", 0.119, 0.25, 0.8446], ["Ti", "2e", 0.6763, 0.25, 0.3777], ["C", "2e", 0.1181, 0.25, 0.6215], ["S", "2e", 0.1318, 0.25, 0.1281], ["S", "2e", 0.6225, 0.25, 0.6259], ["S", "2e", 0.6308, 0.25, 0.1306]], "relaxed_in": "r²SCAN", "starting_structure": "a calculated one from the Alexandria database"}, "ground_state": {"method": "r²SCAN", "program": "dft", "energy_above_hull_meV_per_atom": 50, "magnetic_order": "none"}, "notes_on_the_results": {"notes": ["At C, S1, S2 and S3, a coarser mesh of k-points may change the gradient by up to a quarter, or by 0.04 × 10²¹ V/m² where it is small."]}, "run_times": {"this_property": ["r²SCAN single point with electric field gradients, 2 runs (14 atoms): 13 s (432 k-points) and 19 s (900 k-points) on 16 vCPUs (AMD EPYC)."]}}